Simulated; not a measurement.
{"material": "SrSi on 4H-SiC(000-1)", "family": "contacts to silicon carbide", "design": {"semiconductor": "4H-SiC", "face": "(000-1)", "contact": "SrSi"}, "name": "SrSi on 4H-SiC(000-1)", "semiconductor": "4H-SiC", "semiconductor_face": "(000-1)", "contact": "SrSi", "contact_structure": "relaxed from COD 1538529", "contact_space_group": "Cmcm", "spin": "none, so any magnetic order is left out", "terminating_element": null, "segregated_element": null, "method": "Periodic cells of alternating semiconductor and contact, each with two interfaces and its own orientation of the contact, which takes the strain. The learned potential PET-MAD chose each cell's endings and arrangement. Our DFT code then relaxed all but the semiconductor's middle in r²SCAN (PAW, 480 eV). A barrier joins r²SCAN's Fermi level to the bulk's HSE06 band edges through the electrostatic potential in that middle, with spin–orbit coupling in the valence edge. It is the named face's, and the interface energy is the mean of that face's and the opposite one's. The interface energy is against the bulk semiconductor and the strained contact, whose strain energy is the learned potential's, at the chemical potentials given, which are in the middle of any range that is left free, and against the pure element for any added atoms. That with no reservoir has each cell at the potentials that favour it least, of those that the two crystals allow. A relaxation has settled once its forces are under 0.12 eV/Å and the next step promises under 0.03 eV, or once they are under 0.35 eV/Å and two steps have gained under 0.03 eV.", "check_against_measurements": {"summary": "This method failed its comparison with measurements on such contacts. Against 8 published barriers of cleanly laid or reacted contacts on bare 6H-SiC, it was 0.39 eV off (root mean square), and 0.18 eV too high on average. Seven more, on oxygen-covered 3C-SiC, were 0.71 eV too low. Over all 15, the difference between two contacts was 0.51 eV off, which is worse than the 0.41 eV of predicting none, and had the right sign in only 12 of 23 pairs that differ by 0.2 eV or more. Most compounds, and interface energies, are unchecked. The calculated gaps are 0.11 to 0.14 eV under the measured ones in Hara's thesis (Kyoto University). So these values are this method's, and aren't known to be a real contact's.", "properties": {}}, "notes": ["with one cell, the barrier is that of the arrangement found, and another search could give a different one", "on this polar face the barrier is rough, as the potential's slope in the semiconductor's middle is followed in a straight line to the face", "every interface is clean and at 0 K; the search lets the outer 3 to 4 Å of each crystal mix, which for a reactive metal can take up most or all of the contact, as that may be only 11 Å thick", "the search is short and can miss the lowest arrangement, and the barriers have no image lowering or band bending", "the k-mesh is shifted to leave out the zone's centre, so states at a band's very edge aren't sampled; a negative barrier means that the Fermi level lies in the band, and its size is rough", "VASP supplied the band edges' small steps from the k-mesh to the true extrema, and the spin–orbit shift", "the search could add or remove outer atoms, so the element that meets the contact needn't be the one that usually ends this face"], "caution": "Some of these results are doubtful; see the notes after them.", "electron_barrier_eV": 2.75, "hole_barrier_eV": 0.38, "hse06_band_gap_eV": 3.14, "interface_energy_J_per_m2": 1.92, "interface_energy_with_no_reservoir_J_per_m2": 1.99, "values_are": "means over the cells", "cells_without_a_result": 0, "barrier_standard_error_eV": 0.27, "barrier_standard_error_is": "from the 0.27 eV by which such a contact's cells usually scatter", "chemical_potentials_against_the_elements_eV": {"Si": -0.36, "C": -0.36, "Sr": -0.75}, "cells": [{"contact_face": "(010)", "contact_strains_percent": [-1.5, -4.4], "area_angstrom2": 73.7, "formula": "C81Si103Sr24", "electron_barrier_eV": 2.75, "hole_barrier_eV": 0.38, "interface_energy_J_per_m2": 1.92, "rough_electron_barrier_at_the_opposite_face_eV": 0.7, "k_mesh": [4, 4, 1], "largest_force_eV_per_angstrom": 0.087, "relaxation_settled": true, "thickest_mixed_layer_angstrom": 0.0, "contact_atoms": 46, "contact_atoms_over_3.6_angstrom_from_the_semiconductors": 32, "structure_from_the_learned_potential": {"lattice_angstrom": [[9.227, 0.0, 0.0], [4.614, 7.991, 0.0], [3.853, 0.497, 40.588]], "species": ["Sr", "Sr", "Sr", "Sr", "Si", "Si", "Si", "Si", "Si", "Si", "Si", "Si", "Si", "Si", "Si", "Si", "Si", "C", "C", "C", "C", "C", "C", "C", "C", "C", "Si", "Si", "Si", "Si", "Si", "Si", "Si", "Si", "Si", "C", "C", "C", "C", "C", "C", "C", "C", "C", "Si", "Si", "Si", "Si", "Si", "Si", "Si", "Si", "Si", "C", "C", "C", "C", "C", "C", "C", "C", "C", "Si", "Si", "Si", "Si", "Si", "Si", "Si", "Si", "Si", "C", "C", "C", "C", "C", "C", "C", "C", "C", "Si", "Si", "Si", "Si", "Si", "Si", "Si", "Si", "Si", "C", "C", "C", "C", "C", "C", "C", "C", "C", "Si", "Si", "Si", "Si", "Si", "Si", "Si", "Si", "Si", "C", "C", "C", "C", "C", "C", "C", "C", "C", "Si", "Si", "Si", "Si", "Si", "Si", "Si", "Si", "Si", "C", "C", "C", "C", "C", "C", "C", "C", "C", "Si", "Si", "Si", "Si", "Si", "Si", "Si", "Si", "Si", "C", "C", "C", "C", "C", "C", "C", "C", "C", "Si", "Si", "Si", "Si", "Si", "Si", "Si", "Si", "Si", "C", "C", "C", "C", "C", "C", "C", "C", "C", "Si", "Si", "Sr", "Sr", "Sr", "Sr", "Sr", "Sr", "Sr", "Sr", "Si", "Si", "Si", "Si", "Si", "Si", "Si", "Si", "Sr", "Sr", "Sr", "Sr", "Sr", "Sr", "Sr", "Sr", "Si", "Si", "Si", "Si", "Si", "Si", "Si", "Si", "Sr", "Sr", "Sr", "Sr"], "cartesian_positions_angstrom": [[5.398, 1.885, -13.29], [9.957, 1.89, -13.289], [10.332, 5.943, -13.294], [5.028, 5.947, -13.276], [7.687, 7.587, -12.865], [7.684, 4.966, -12.409], [7.679, 0.084, -12.511], [3.068, 3.62, -12.279], [7.691, 7.968, -10.521], [9.11, 5.299, -10.385], [6.272, 5.297, -10.383], [3.076, 5.255, -10.408], [9.142, 0.022, -10.452], [6.239, 0.022, -10.449], [7.691, 2.644, -10.426], [4.544, 2.739, -10.311], [1.612, 2.739, -10.309], [4.642, 6.194, -9.916], [10.738, 6.194, -9.914], [4.629, 0.904, -9.903], [1.525, 0.904, -9.904], [9.231, 3.544, -9.766], [6.151, 3.543, -9.765], [7.691, 6.268, -9.685], [7.691, 0.904, -9.676], [3.078, 3.581, -9.562], [4.625, 6.208, -7.916], [10.755, 6.208, -7.915], [4.622, 0.893, -7.919], [1.53, 0.893, -7.919], [9.224, 3.549, -7.856], [6.156, 3.548, -7.855], [7.69, 6.235, -7.836], [7.69, 0.894, -7.828], [3.076, 3.559, -7.742], [12.304, 7.082, -7.297], [6.136, 7.118, -7.279], [9.243, 7.118, -7.278], [7.69, 4.443, -7.255], [3.076, 1.75, -7.264], [4.634, 4.455, -7.235], [10.745, 4.456, -7.236], [6.141, 1.777, -7.252], [9.238, 1.777, -7.252], [6.146, 1.777, -5.349], [7.69, 4.44, -5.349], [9.236, 7.111, -5.361], [9.234, 1.777, -5.349], [10.755, 4.45, -5.339], [12.303, 7.094, -5.368], [3.076, 1.761, -5.351], [4.624, 4.45, -5.338], [6.143, 7.111, -5.362], [7.689, 0.883, -4.737], [9.225, 3.552, -4.721], [10.766, 6.222, -4.724], [1.538, 0.887, -4.723], [3.076, 3.551, -4.734], [4.613, 6.222, -4.724], [4.614, 0.887, -4.723], [6.154, 3.552, -4.721], [7.689, 6.222, -4.739], [7.69, 0.888, -2.832], [9.227, 3.552, -2.832], [10.765, 6.215, -2.832], [1.538, 0.888, -2.832], [3.076, 3.552, -2.832], [4.614, 6.215, -2.832], [4.614, 0.888, -2.832], [6.152, 3.552, -2.832], [7.69, 6.215, -2.832], [0.0, 0.0, -2.209], [1.538, 2.664, -2.209], [3.076, 5.327, -2.209], [3.076, 0.0, -2.209], [4.614, 2.664, -2.209], [6.152, 5.327, -2.209], [6.152, 0.0, -2.209], [7.69, 2.664, -2.209], [9.227, 5.327, -2.209], [0.0, 0.0, -0.315], [1.538, 2.664, -0.315], [3.076, 5.327, -0.315], [3.076, 0.0, -0.315], [4.614, 2.664, -0.315], [6.152, 5.327, -0.315], [6.152, 0.0, -0.315], [7.69, 2.664, -0.315], [9.227, 5.327, -0.315], [7.69, 0.888, 0.315], [9.227, 3.552, 0.315], [10.765, 6.215, 0.315], [1.538, 0.888, 0.315], [3.076, 3.552, 0.315], [4.614, 6.215, 0.315], [4.614, 0.888, 0.315], [6.152, 3.552, 0.315], [7.69, 6.215, 0.315], [7.69, 0.888, 2.203], [9.227, 3.552, 2.203], [10.765, 6.215, 2.203], [1.538, 0.888, 2.203], [3.076, 3.552, 2.203], [4.614, 6.215, 2.203], [4.614, 0.888, 2.203], [6.152, 3.552, 2.203], [7.69, 6.215, 2.203], [6.152, 1.776, 2.826], [7.69, 4.44, 2.826], [9.227, 7.103, 2.826], [9.227, 1.776, 2.826], [10.765, 4.44, 2.826], [12.303, 7.103, 2.826], [3.076, 1.776, 2.826], [4.614, 4.44, 2.826], [6.152, 7.103, 2.826], [6.156, 1.774, 4.726], [7.694, 4.436, 4.73], [9.227, 7.095, 4.723], [9.227, 1.778, 4.736], [10.761, 4.435, 4.73], [12.302, 7.108, 4.733], [3.071, 1.774, 4.726], [4.614, 4.441, 4.729], [6.152, 7.108, 4.733], [7.691, 0.894, 5.363], [9.227, 3.549, 5.373], [10.766, 6.208, 5.348], [1.535, 0.894, 5.363], [3.073, 3.551, 5.35], [4.613, 6.217, 5.352], [4.613, 0.882, 5.326], [6.154, 3.551, 5.35], [7.688, 6.208, 5.349], [4.613, 0.862, 7.212], [6.156, 3.55, 7.25], [3.071, 3.55, 7.25], [4.613, 6.226, 7.253], [10.762, 6.202, 7.251], [7.691, 6.202, 7.252], [7.693, 0.894, 7.281], [1.533, 0.894, 7.281], [9.227, 3.56, 7.296], [4.614, 2.642, 7.801], [10.763, 7.977, 7.813], [7.69, 7.978, 7.813], [3.085, 5.321, 7.864], [6.141, 5.321, 7.864], [9.227, 5.331, 7.874], [4.613, 7.985, 7.877], [10.777, 2.684, 7.907], [7.677, 2.683, 7.907], [4.614, 2.536, 9.67], [10.756, 7.96, 9.724], [7.697, 7.959, 9.724], [12.311, 5.366, 9.777], [6.143, 5.365, 9.778], [9.227, 5.35, 9.835], [9.228, 0.058, 9.843], [1.526, 2.641, 9.878], [7.702, 2.641, 9.877], [7.666, 0.882, 10.335], [1.562, 0.883, 10.337], [4.613, 0.828, 10.35], [10.786, 6.212, 10.409], [7.668, 6.212, 10.409], [4.613, 6.253, 10.427], [6.029, 3.545, 10.433], [3.198, 3.546, 10.432], [9.227, 3.577, 10.486], [4.615, 3.559, 11.934], [4.612, 6.014, 12.337], [10.99, 4.474, 12.433], [7.467, 4.473, 12.434], [6.627, 0.233, 12.521], [2.604, 0.23, 12.524], [9.229, 2.444, 15.656], [4.615, 2.507, 15.471], [4.612, 6.429, 15.431], [9.23, 6.435, 15.7], [6.909, 4.45, 16.538], [11.542, 4.45, 16.542], [6.909, 0.468, 16.524], [2.314, 0.467, 16.52], [6.911, 2.455, 17.96], [2.316, 2.454, 17.958], [11.542, 6.456, 17.966], [6.913, 6.455, 17.961], [4.612, 4.458, 18.825], [9.226, 4.451, 18.858], [4.61, 0.466, 18.839], [9.227, 0.449, 18.83], [6.918, 2.436, 21.418], [2.308, 2.455, 21.42], [11.535, 6.447, 21.425], [6.918, 6.442, 21.412], [4.61, 4.445, 22.306], [9.225, 4.445, 22.306], [4.598, 0.449, 22.309], [9.238, 0.452, 22.309], [4.598, 2.455, 23.755], [9.241, 2.456, 23.755], [9.205, 6.432, 23.748], [4.632, 6.434, 23.748], [11.531, 4.508, 24.693], [6.919, 4.394, 24.61], [2.305, 0.47, 24.637], [6.916, 0.42, 24.651]]}, "structure_relaxed_in_r2scan": {"lattice_angstrom": [[9.227, 0.0, 0.0], [4.614, 7.991, 0.0], [3.848, 0.515, 40.517]], "species": ["Sr", "Sr", "Sr", "Sr", "Si", "Si", "Si", "Si", "Si", "Si", "Si", "Si", "Si", "Si", "Si", "Si", "Si", "C", "C", "C", "C", "C", "C", "C", "C", "C", "Si", "Si", "Si", "Si", "Si", "Si", "Si", "Si", "Si", "C", "C", "C", "C", "C", "C", "C", "C", "C", "Si", "Si", "Si", "Si", "Si", "Si", "Si", "Si", "Si", "C", "C", "C", "C", "C", "C", "C", "C", "C", "Si", "Si", "Si", "Si", "Si", "Si", "Si", "Si", "Si", "C", "C", "C", "C", "C", "C", "C", "C", "C", "Si", "Si", "Si", "Si", "Si", "Si", "Si", "Si", "Si", "C", "C", "C", "C", "C", "C", "C", "C", "C", "Si", "Si", "Si", "Si", "Si", "Si", "Si", "Si", "Si", "C", "C", "C", "C", "C", "C", "C", "C", "C", "Si", "Si", "Si", "Si", "Si", "Si", "Si", "Si", "Si", "C", "C", "C", "C", "C", "C", "C", "C", "C", "Si", "Si", "Si", "Si", "Si", "Si", "Si", "Si", "Si", "C", "C", "C", "C", "C", "C", "C", "C", "C", "Si", "Si", "Si", "Si", "Si", "Si", "Si", "Si", "Si", "C", "C", "C", "C", "C", "C", "C", "C", "C", "Si", "Si", "Sr", "Sr", "Sr", "Sr", "Sr", "Sr", "Sr", "Sr", "Si", "Si", "Si", "Si", "Si", "Si", "Si", "Si", "Sr", "Sr", "Sr", "Sr", "Sr", "Sr", "Sr", "Sr", "Si", "Si", "Si", "Si", "Si", "Si", "Si", "Si", "Sr", "Sr", "Sr", "Sr"], "cartesian_positions_angstrom": [[5.433, 1.913, -13.283], [9.938, 1.92, -13.294], [10.235, 5.929, -13.283], [5.13, 5.916, -13.285], [7.677, 7.716, -12.886], [7.685, 4.441, -12.362], [7.693, 0.013, -12.532], [3.066, 3.61, -12.267], [7.686, 7.955, -10.538], [9.12, 5.272, -10.392], [6.259, 5.274, -10.392], [3.076, 5.253, -10.434], [9.142, 0.019, -10.476], [6.235, 0.019, -10.475], [7.688, 2.71, -10.426], [4.538, 2.74, -10.314], [1.612, 2.74, -10.314], [4.639, 6.196, -9.911], [10.74, 6.196, -9.912], [4.623, 0.897, -9.903], [1.526, 0.898, -9.901], [9.247, 3.539, -9.722], [6.131, 3.541, -9.723], [7.69, 6.248, -9.713], [7.688, 0.927, -9.718], [3.076, 3.585, -9.557], [4.625, 6.207, -7.924], [10.754, 6.206, -7.925], [4.624, 0.892, -7.922], [1.527, 0.892, -7.921], [9.233, 3.546, -7.841], [6.145, 3.548, -7.841], [7.69, 6.23, -7.859], [7.689, 0.905, -7.857], [3.076, 3.567, -7.747], [12.303, 7.092, -7.309], [6.14, 7.114, -7.283], [9.24, 7.114, -7.284], [7.69, 4.443, -7.25], [3.076, 1.755, -7.267], [4.628, 4.46, -7.223], [10.751, 4.459, -7.223], [6.142, 1.773, -7.247], [9.236, 1.772, -7.247], [6.146, 1.774, -5.349], [7.69, 4.44, -5.348], [9.235, 7.11, -5.365], [9.233, 1.774, -5.349], [10.757, 4.453, -5.335], [12.304, 7.097, -5.372], [3.076, 1.761, -5.354], [4.622, 4.452, -5.335], [6.145, 7.11, -5.364], [7.689, 0.883, -4.741], [9.226, 3.551, -4.725], [10.767, 6.224, -4.73], [1.538, 0.887, -4.728], [3.076, 3.55, -4.737], [4.613, 6.224, -4.73], [4.614, 0.886, -4.728], [6.153, 3.552, -4.725], [7.69, 6.221, -4.743], [7.69, 0.888, -2.832], [9.227, 3.552, -2.832], [10.765, 6.215, -2.832], [1.538, 0.888, -2.832], [3.076, 3.552, -2.832], [4.614, 6.215, -2.832], [4.614, 0.888, -2.832], [6.152, 3.552, -2.832], [7.69, 6.215, -2.832], [0.0, 0.0, -2.209], [1.538, 2.664, -2.209], [3.076, 5.327, -2.209], [3.076, 0.0, -2.209], [4.614, 2.664, -2.209], [6.152, 5.327, -2.209], [6.152, 0.0, -2.209], [7.69, 2.664, -2.209], [9.227, 5.327, -2.209], [0.0, 0.0, -0.315], [1.538, 2.664, -0.315], [3.076, 5.327, -0.315], [3.076, 0.0, -0.315], [4.614, 2.664, -0.315], [6.152, 5.327, -0.315], [6.152, 0.0, -0.315], [7.69, 2.664, -0.315], [9.227, 5.327, -0.315], [7.69, 0.888, 0.315], [9.227, 3.552, 0.315], [10.765, 6.215, 0.315], [1.538, 0.888, 0.315], [3.076, 3.552, 0.315], [4.614, 6.215, 0.315], [4.614, 0.888, 0.315], [6.152, 3.552, 0.315], [7.69, 6.215, 0.315], [7.69, 0.888, 2.203], [9.227, 3.552, 2.203], [10.765, 6.215, 2.203], [1.538, 0.888, 2.203], [3.076, 3.552, 2.203], [4.614, 6.215, 2.203], [4.614, 0.888, 2.203], [6.152, 3.552, 2.203], [7.69, 6.215, 2.203], [6.152, 1.776, 2.826], [7.69, 4.44, 2.826], [9.227, 7.103, 2.826], [9.227, 1.776, 2.826], [10.765, 4.44, 2.826], [12.303, 7.103, 2.826], [3.076, 1.776, 2.826], [4.614, 4.44, 2.826], [6.152, 7.103, 2.826], [6.155, 1.775, 4.726], [7.693, 4.434, 4.731], [9.227, 7.094, 4.724], [9.227, 1.778, 4.734], [10.762, 4.434, 4.731], [12.303, 7.106, 4.734], [3.072, 1.774, 4.726], [4.614, 4.439, 4.731], [6.152, 7.106, 4.734], [7.691, 0.894, 5.359], [9.227, 3.548, 5.372], [10.765, 6.207, 5.349], [1.535, 0.894, 5.359], [3.073, 3.55, 5.349], [4.614, 6.216, 5.352], [4.613, 0.881, 5.326], [6.154, 3.55, 5.35], [7.689, 6.207, 5.349], [4.613, 0.868, 7.209], [6.156, 3.55, 7.247], [3.07, 3.549, 7.247], [4.614, 6.225, 7.251], [10.764, 6.199, 7.249], [7.69, 6.2, 7.249], [7.696, 0.895, 7.271], [1.531, 0.895, 7.271], [9.228, 3.557, 7.292], [4.613, 2.644, 7.807], [10.765, 7.979, 7.811], [7.688, 7.979, 7.812], [3.085, 5.32, 7.865], [6.141, 5.32, 7.865], [9.227, 5.328, 7.883], [4.613, 7.99, 7.874], [10.777, 2.681, 7.911], [7.677, 2.681, 7.91], [4.614, 2.54, 9.664], [10.748, 7.956, 9.701], [7.706, 7.958, 9.703], [12.321, 5.364, 9.766], [6.134, 5.364, 9.767], [9.228, 5.354, 9.834], [9.228, 0.048, 9.821], [1.53, 2.638, 9.867], [7.697, 2.638, 9.866], [7.665, 0.878, 10.326], [1.564, 0.878, 10.326], [4.614, 0.826, 10.351], [10.786, 6.216, 10.4], [7.671, 6.216, 10.4], [4.614, 6.251, 10.404], [6.033, 3.542, 10.444], [3.195, 3.543, 10.444], [9.228, 3.569, 10.489], [4.614, 3.567, 11.922], [4.618, 6.049, 12.328], [10.999, 4.5, 12.39], [7.458, 4.495, 12.389], [6.56, 0.28, 12.462], [2.659, 0.28, 12.467], [9.225, 2.441, 15.603], [4.612, 2.538, 15.396], [4.609, 6.429, 15.368], [9.225, 6.452, 15.652], [6.936, 4.448, 16.52], [11.514, 4.446, 16.52], [6.908, 0.481, 16.495], [2.315, 0.483, 16.489], [6.918, 2.453, 17.94], [2.306, 2.455, 17.936], [11.53, 6.47, 17.926], [6.914, 6.466, 17.919], [4.61, 4.466, 18.799], [9.225, 4.46, 18.849], [4.608, 0.479, 18.827], [9.227, 0.445, 18.82], [6.919, 2.442, 21.379], [2.304, 2.464, 21.376], [11.533, 6.462, 21.385], [6.918, 6.451, 21.368], [4.609, 4.452, 22.283], [9.228, 4.452, 22.29], [4.599, 0.461, 22.284], [9.24, 0.459, 22.287], [4.596, 2.471, 23.717], [9.235, 2.47, 23.724], [9.205, 6.438, 23.707], [4.636, 6.438, 23.709], [11.532, 4.52, 24.67], [6.918, 4.404, 24.601], [2.305, 0.467, 24.589], [6.918, 0.439, 24.612]]}}], "notes_on_the_results": {"notes": ["at hole barriers under 0.48 eV the Fermi level is inside r²SCAN's own valence band, whose holes may hold the barrier up", "the search could add or remove atoms at the chemical potentials given, as if from a reservoir, and the interface energy includes what that gained; had the two crystals been their only source, with pure elements left over, the same cells would give 1.99 J/m², or less if those elements reacted in turn"]}, "run_times": ["structure search with the learned potential PET-MAD (208 atoms): 1,121 s on 16 vCPUs (AMD EPYC).", "r²SCAN relaxation in our DFT code (208 atoms): 379 s on 16 vCPUs (Intel Xeon).", "r²SCAN single point in our DFT code (208 atoms): 656 s on 16 vCPUs (AMD EPYC)."]}